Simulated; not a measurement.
{"formula": "Sr2YRhO6", "space_group": "P2_1/c", "property": "electric field gradients and quadrupole couplings", "method": {"name": "r²SCAN", "program": "dft", "known_error": "In our tests on 74 crystals, none a known magnet or with a U, 83 quadrupole couplings lay typically 10% from the measured ones, but small ones can be far off, and in four salts with nearly degenerate d orbitals Fe's Mössbauer splittings were mostly 1.6 to 3 times too large."}, "notes": ["The gradients are for atoms at rest. Vzz is the tensor's principal value of largest size. A coupling is the size of eQVzz/h, for the isotope's tabulated quadrupole moment Q (Stone, IAEA, INDC(NDS)-0833, 2021). A site's number counts its element's sites in the structure's order.", "The gradients are those of the magnetic state, whose order, uneven filling of the orbitals or slight distortion can give a site a gradient or an asymmetry that the structure's symmetry forbids. Where it makes a site's atoms differ, the largest is given. An NQR line leaves out the hyperfine field of that order, which would split it.", "The remaining notes are on the crystal's structure and ground state.", "Without a U, r²SCAN can turn an insulating oxide or halide with moments into a metal.", "r²SCAN can give a metal moments that are too large, or that the real one lacks, and can choose the wrong order."], "caution": "Some of these results are doubtful; see the notes after them.", "structure": {"cell": {"a": 5.766, "b": 5.789, "c": 9.951, "beta": 124.95}, "sites": [["Sr", "4e", 0.2585, 0.0329, 0.7512], ["Y", "2a", 0, 0, 0], ["Rh", "2d", 0.5, 0, 0.5], ["O", "4e", 0.1967, 0.0145, 0.2661], ["O", "4e", 0.2684, 0.7011, 0.0361], ["O", "4e", 0.339, 0.23, 0.0376]], "relaxed_in": "r²SCAN", "starting_structure": "a calculated one from the Alexandria database"}, "values": {"sites": {"Sr": {"Vzz_1e21_V_per_m2": -4.13, "asymmetry": 0.59, "isotope": "87Sr", "quadrupole_coupling_size_MHz": 30.4, "highest_NQR_line_MHz": 4.93}, "Y": {"Vzz_1e21_V_per_m2": 0.8, "asymmetry": 0.9}, "Rh": {"Vzz_1e21_V_per_m2": -2.16, "asymmetry": 0.76}, "O1": {"Vzz_1e21_V_per_m2": 7.17, "asymmetry": 0.11, "Vzz_axis": "towards a neighbouring Rh", "isotope": "17O", "quadrupole_coupling_size_MHz": 4.44, "highest_NQR_line_MHz": 1.33}, "O2": {"Vzz_1e21_V_per_m2": 7.01, "asymmetry": 0.19, "Vzz_axis": "towards a neighbouring Rh", "isotope": "17O", "quadrupole_coupling_size_MHz": 4.34, "highest_NQR_line_MHz": 1.29}, "O3": {"Vzz_1e21_V_per_m2": 7.22, "asymmetry": 0.2, "Vzz_axis": "towards a neighbouring Rh", "isotope": "17O", "quadrupole_coupling_size_MHz": 4.47, "highest_NQR_line_MHz": 1.33}}}, "ground_state": {"method": "r²SCAN", "program": "dft", "energy_above_hull_meV_per_atom": 0, "magnetic_order": "ferromagnetic"}, "notes_on_the_results": {"notes": ["By Löwdin's projections, O1's p orbital along the axis of Vzz holds 1.52 electrons, and the two across it 1.70 each on average; O2's p orbital along the axis of Vzz holds 1.52 electrons, and the two across it 1.70 each on average; O3's p orbital along the axis of Vzz holds 1.52 electrons, and the two across it 1.70 each on average. These counts move charge from anions to cations, so they compare only between sites with like neighbours, and to about 0.03 electron. In our tests an imbalance of under 0.2 electron followed the gradient poorly.", "At Sr, Y and Rh, a coarser mesh of k-points may change the gradient by up to a quarter, or by 0.04 × 10²¹ V/m² where it is small.", "Where the asymmetry is near 1, Vzz's sign and axis say little.", "The remaining notes are on the crystal's structure and ground state.", "The ground state leaves out spin–orbit coupling, which is strong on Rh, and can change or remove the moments, and with them the order and any gap."]}, "run_times": {"this_property": ["r²SCAN single point with electric field gradients, 2 runs (20 atoms, spin-polarised): 42 s (350 k-points) and 99 s (672 k-points) on 16 vCPUs (AMD EPYC).", "r²SCAN single point (20 atoms, 400 k-points, spin-polarised): 89 s on 16 vCPUs (AMD EPYC).", "Together these used 61 vCPU-minutes."]}}